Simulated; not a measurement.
{"formula": "Mg2Pd13", "space_group": "P-1", "property": "relaxed structure and formation energy", "method": {"name": "r²SCAN", "program": "dft", "known_error": "On alloys and other crystals with few anions or none in our tests, it missed measured formation enthalpies by 0.05 eV per atom and volumes by 1.5% on average. Its competing phases and elements may have used any of our builds. Put on one zero, their energies agreed within 0.13 meV per atom in nine of ten, but about one magnetic run in fifty ended in another state."}, "notes": ["A learned potential took the relaxation's first steps, and DFT finished it. No distortion of lower symmetry was looked for, except any that an order of spins or orbitals brings, so the crystal may be unstable against one.", "The hull is built from a list of measured and predicted phases of these elements, in the same method. Most of those were relaxed by a learned potential and then loosely by DFT, which in a few left the potential's cell as it was.", "In our tests the cohesive energies of 22 transition metals missed by 0.4 eV per atom on average, and a compound carries its elements' errors in proportion.", "The states at the Fermi level are averaged over about 0.1 eV.", "A label such as Pd1 counts that element's sites, in the structure's order.", "The formation energy is relative to hcp Mg and fcc Pd (ferromagnetic in r²SCAN, unlike the real metal; the moments lower that metal by about 10 meV per Pd atom).", "Our list of phases has no other structure of this formula, so none was compared."], "caution": "Some of these results are doubtful; see the notes after them.", "values": {"formation_energy_eV_per_atom": -0.251, "energy_above_hull_meV_per_atom": 26, "cohesive_energy_eV_per_atom": 4.03, "band_gap_eV": 0.0, "states_at_fermi_level_per_eV_per_atom": 1.16, "unenhanced_sommerfeld_coefficient_mJ_per_K2_per_mol_of_atoms": 2.74, "density_g_per_cm3": 10.53, "volume_Å3_per_atom": 15.06, "magnetic_order": "ferromagnetic", "kind_of_order_is_decided_in_this_method": false, "net_moment_μB_per_formula_unit": 2.16, "dimensions_of_bonding": 3, "is_polar": false, "nearest_neighbours_Å": {"Mg–Pd": 2.71, "Pd–Pd": 2.74}, "neighbours": {"Mg": "11 Pd at 2.71 to 2.82 Å and 1 Mg at 2.97 Å [cuboctahedron]", "Pd1": "2 Mg at 2.73 Å and 10 Pd at 2.75 to 2.80 Å [cuboctahedron]", "Pd2": "10 Pd at 2.74 to 2.81 Å and 2 Mg at 2.78 and 2.81 Å [cuboctahedron]", "Pd3": "1 Mg at 2.71 Å and 11 Pd at 2.76 to 2.80 Å [cuboctahedron]", "Pd4 and Pd7": "2 Mg at 2.71 to 2.79 Å and 10 Pd at 2.74 to 2.81 Å [cuboctahedron]", "Pd5": "12 Pd at 2.75 to 2.81 Å [cuboctahedron]", "Pd6": "9 Pd at 2.74 to 2.81 Å and 3 Mg (1 at 2.76, 1 at 2.78 and 1 at 2.82 Å) [cuboctahedron]"}, "lowest_mixture_of_other_formulas": [{"formula": "MgPd7", "space_group": "Fm-3m", "share_of_atoms": 0.8, "formation_energy_eV_per_atom": -0.263, "structure_is_by_analogy": true}, {"formula": "MgPd5", "space_group": "Cmmm", "share_of_atoms": 0.2, "formation_energy_eV_per_atom": -0.334, "structure_is_from": "Alexandria"}], "energy_above_that_mixture_meV_per_atom": 26}, "structure": {"cell": {"a": 4.812, "b": 6.795, "c": 7.328, "alpha": 71.61, "beta": 83.66, "gamma": 89.36}, "sites": [["Mg", "2i", 0.0712, 0.1433, 0.6056], ["Pd", "1a", 0, 0, 0], ["Pd", "2i", 0.136, 0.2629, 0.2035], ["Pd", "2i", 0.1996, 0.4041, 0.7994], ["Pd", "2i", 0.269, 0.5346, 0.3991], ["Pd", "2i", 0.3339, 0.6695, 0.0005], ["Pd", "2i", 0.39, 0.8048, 0.6003], ["Pd", "2i", 0.4679, 0.9339, 0.2008]], "relaxed_in": "r²SCAN", "before_relaxation": {"source": "a calculated one from the Alexandria database", "space_group": "P-1", "cell": {"a": 4.864, "b": 6.858, "c": 7.389, "alpha": 71.7, "beta": 83.55, "gamma": 89.31}, "sites": [["Mg", "2i", 0.0709, 0.1434, 0.606], ["Pd", "1a", 0, 0, 0], ["Pd", "2i", 0.1359, 0.2624, 0.2042], ["Pd", "2i", 0.1998, 0.4043, 0.7998], ["Pd", "2i", 0.2689, 0.5343, 0.399], ["Pd", "2i", 0.3335, 0.6697, 0], ["Pd", "2i", 0.3902, 0.8048, 0.5994], ["Pd", "2i", 0.4682, 0.9336, 0.2008]]}}, "notes_on_the_results": {"notes": ["The relaxed crystal is itself among the listed phases, one from Alexandria.", "The magnetic order is undecided, since the lowest states are too close to rank with confidence. DFT often gives a metal weak moments that the real one lacks, so this one's may not be real."]}, "run_times": {"relaxation_and_ground_state": ["The learned potential PET-MAD, first guess at the structure, which DFT may not use (15 atoms): 12 s on 4 vCPUs (Intel Xeon).", "r²SCAN single point, 13 runs (15 atoms): from 10 s (160 k-points, light settings) to 83 s (420 k-points, spin-polarised) on 16 vCPUs (AMD EPYC), summing to 5.7 min.", "r²SCAN relaxation (15 atoms, 180 k-points, spin-polarised, 4 steps): 51 s on 16 vCPUs (AMD EPYC).", "r²SCAN single point with band energies, 2 runs (15 atoms, 420 k-points, bands at 257 k-points, spin-polarised): 86 s to 1.7 min each on 16 vCPUs (AMD EPYC).", "Together these used 2.6 vCPU-hours."]}}